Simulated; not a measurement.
{"formula": "MnRh2O4", "space_group": "Fd-3m", "property": "surface energy and band edges", "of": {"face": "(1 1 1)", "termination": "half a plane of Rh, with Mn at 0.62 Å beneath it as cut"}, "method": {"name": "r²SCAN+U (U = 1.7 eV on Mn) on a slab, with HSE06 for the band edges that are marked so", "program": "dft"}, "notes": ["The cut leaves half of one plane on each side, and a face that ends in a whole plane can have very different values.", "The cut breaks 9.3 Rh–O (2.05 Å) and 6.2 Mn–O (2.06 Å) bonds per nm², for the two new faces together.", "With a U, the d or f electrons at a face may have several states, and no other was sought.", "The slab is bare and stoichiometric. A learned potential (PET-OMat) chose its cut and starting positions, from which r²SCAN+U relaxed it, with its middle held.", "The remaining notes are on the crystal's structure and ground state.", "In our tests on oxides, the gap in r²SCAN with a U missed measured ones by 0.5 eV on average, and was about as often too wide as too narrow.", "r²SCAN+U can choose the wrong magnetic order, or give one to a crystal that really has none."], "caution": "Some of these results are doubtful; see the notes after them.", "structure": {"origin_choice": 2, "cell": {"a": 8.634}, "sites": [["Mn", "8a", 0.125, 0.125, 0.125], ["Rh", "16d", 0.5, 0.5, 0.5], ["O", "32e", 0.2627, 0.2627, 0.2627]], "relaxed_in": "r²SCAN+U (U = 1.7 eV on Mn)", "starting_structure": "a calculated one from the Materials Project", "slab": {"atoms": 140, "thickness_A": 24.9, "surface_cell": {"a": 6.11, "b": 10.57, "gamma": 90.0}}}, "values": {"surface_energy_J_per_m2": null, "ionisation_energy_eV": null, "electron_affinity_eV": null}, "ground_state": {"method": "r²SCAN+U", "program": "dft", "energy_above_hull_meV_per_atom": 0, "magnetic_order": "antiferromagnetic"}, "notes_on_the_results": {"notes": ["The slab, or the cell that it's set against, may not have kept the crystal's state of spins and orbitals, since the slab has under a quarter of that cell's gap. So its figures are unreliable, and none is given as a value."], "on_the_method": {"known_error": "None applies, since it gives no value."}}, "run_times": {"this_property": ["The learned potential PET-OMat, first guess at the structure, which DFT may not use (14 atoms): 7 s on 4 vCPUs (Intel Xeon).", "The learned potential PET-OMat, screening and relaxations of candidate slabs, 4 runs: from 57 s (at most 96 atoms, 1 face) to 8.1 min (at most 96 atoms, 7 faces) on 16 vCPUs, summing to 15 min.", "r²SCAN+U single point, 30 runs (spin-polarised): from 21 s (42 atoms, 16 k-points, cell with vacuum) to 36 min (140 atoms, 45 k-points, cell with vacuum) on 16 vCPUs (AMD EPYC), summing to 3.0 h.", "r²SCAN+U single point, 7 runs (spin-polarised): from 25 s (14 atoms, 80 k-points) to 6.4 min (42 atoms, 81 k-points, cell with vacuum) on 4 vCPUs, summing to 13 min.", "r²SCAN+U single point, 2 runs (spin-polarised): 15 s (84 atoms, 54 k-points, cell with vacuum) and 16 s (28 atoms, 702 k-points) on one H100 GPU.", "r²SCAN+U single point (140 atoms, 54 k-points, spin-polarised, cell with vacuum): 9.5 min on 32 vCPUs (AMD EPYC).", "r²SCAN+U relaxation in a fixed cell, 14 runs (spin-polarised, cell with vacuum): from 91 s (70 atoms, 36 k-points, 4 steps) to 16 min (84 atoms, 24 k-points, 8 steps) on 16 vCPUs, summing to 76 min.", "r²SCAN+U relaxation in a fixed cell (42 atoms, 36 k-points, spin-polarised, cell with vacuum, 4 steps): 6 s on one H100 GPU.", "r²SCAN+U relaxation in a fixed cell (140 atoms, 24 k-points, spin-polarised, cell with vacuum, 3 steps): 7.4 min on 32 vCPUs (AMD EPYC).", "HSE06 single point (14 atoms, 4×4×4 k-mesh, spin-polarised): 19 s on 16 vCPUs (AMD EPYC).", "r²SCAN+U single point with band energies (14 atoms, 4×4×4 k-mesh, bands at 1 k-point, spin-polarised): 12 s on 4 vCPUs (AMD EPYC).", "r²SCAN+U single point with band energies, 2 runs (140 atoms, spin-polarised, cell with vacuum): 12 min (15 k-points, bands at 14 k-points) and 17 min (16 k-points, bands at 20 k-points) on 16 vCPUs (AMD EPYC).", "HSE06 single point, 5 runs (spin-polarised, cell with vacuum): from 6.9 min (84 atoms, 4 k-points) to 16 min (42 atoms, 16 k-points) on 16 vCPUs (AMD EPYC), summing to 61 min.", "HSE06 single point (84 atoms, 8 k-points, spin-polarised, cell with vacuum): 12 min on 32 vCPUs (AMD EPYC).", "Together these used 112 vCPU-hours and 37 s of an H100.", "These runs were for 7 cuts of its faces together."]}}